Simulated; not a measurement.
{"formula": "C4H8N16O2", "space_group": "P-1", "property": "refractive index and optical absorption", "method": {"name": "r²SCAN+rVV10 by independent particles, moved to HSE06's gap, without excitons, local fields, phonons or spin–orbit coupling", "program": "dft", "known_error": "In our tests on three crystals of molecules or rare-gas atoms the refractive index was 6 to 9% too high, partly because their relaxed cells are denser than the measured ones."}, "notes": ["Local fields, which are strong in a molecule or a molecular ion, would lower the index most along its bonds, and can halve the birefringence, though they hardly changed a carbonate's.", "The onsets rest on HSE06's gap, which is too narrow in such crystals, and leave out excitons, which lower a real edge and so take back much of that error, or reverse it. In our two tests, that gap lay 0.3 and 0.4 eV above the measured edge of absorption.", "Coordinates of k are in the reciprocal axes of the conventional cell."], "caution": "The crystal's structure or ground state is in some doubt; see the notes after the results.", "values": {"refractive_index_at_long_wavelengths": 1.95, "electronic_permittivity": 3.79, "refractive_index_at_589_nm": 2.25, "refractive_index_at_589_nm_by_polarisation": {"at 21° from c": 1.58, "at 56° from b": 2.02, "at 26° from a": 2.94}, "birefringence_at_long_wavelengths": 0.728, "birefringence_at_589_nm": 1.369, "abbe_number": null, "onset_of_direct_absorption_at_1_per_μm_eV": 2.52, "onset_above_band_gap_eV": 0.05, "onset_of_direct_absorption_at_10_per_μm_eV": 2.57, "direct_absorption_at_589_nm_per_μm": 0, "efficiency_of_an_ideal_solar_cell_0.5_μm_thick_by_direct_absorption_percent": 11.9}, "structure": {"cell": {"a": 8.309, "b": 8.489, "c": 9.893, "alpha": 85.5, "beta": 112.89, "gamma": 117.83}, "sites": [["C", "2i", 0.0452, 0.0778, 0.3623], ["C", "2i", 0.2184, 0.3972, 0.0019], ["C", "2i", 0.2049, 0.5015, 0.1893], ["C", "2i", 0.3723, 0.871, 0.7553], ["H", "2i", 0.0606, 0.635, 0.3565], ["H", "2i", 0.028, 0.4187, 0.3518], ["H", "2i", 0.0786, 0.8148, 0.0616], ["H", "2i", 0.2151, 0.5722, 0.4982], ["H", "2i", 0.274, 0.375, 0.9269], ["H", "2i", 0.3898, 0.3776, 0.7509], ["H", "2i", 0.4125, 0.6882, 0.3794], ["H", "2i", 0.459, 0.2232, 0.8305], ["O", "2i", 0.0218, 0.2165, 0.7043], ["O", "2i", 0.3229, 0.5872, 0.6775], ["N", "2i", 0.0275, 0.3653, 0.1197], ["N", "2i", 0.0423, 0.3032, 0.0037], ["N", "2i", 0.0935, 0.9442, 0.3606], ["N", "2i", 0.1466, 0.9586, 0.7047], ["N", "2i", 0.1319, 0.5547, 0.3823], ["N", "2i", 0.1774, 0.8284, 0.6899], ["N", "2i", 0.2113, 0.2245, 0.4444], ["N", "2i", 0.2867, 1.0083, 0.4415], ["N", "2i", 0.263, 0.6106, 0.3092], ["N", "2i", 0.3152, 1.0101, 0.1327], ["N", "2i", 0.3266, 0.5264, 0.1181], ["N", "2i", 0.3525, 0.177, 0.4899], ["N", "2i", 0.3717, 0.1742, 0.1846], ["N", "2i", 0.4315, 0.7493, 0.7443], ["N", "2i", 0.475, 0.3483, 0.8447], ["N", "2i", 0.4666, 0.9776, 0.1673]], "relaxed_in": "r²SCAN+rVV10", "starting_structure": "a measured one from the Crystallography Open Database"}, "ground_state": {"method": "r²SCAN+rVV10", "program": "dft", "energy_above_hull_meV_per_atom": 469, "magnetic_order": "none"}, "notes_on_the_results": {"notes": ["Every transition is moved up by 0.76 eV, which makes the least direct gap 2.47 eV, as in HSE06. That is also its band gap.", "The transition across r²SCAN+rVV10's least direct gap, at the zone-boundary point k = (0.5, 0, −0.5), is forbidden or nearly so: its Kane energy 2|p|²/m is under 0.01 eV. The first transition at that point whose mean Kane energy is 1 eV or more lies 0.15 eV higher.", "Some polarisation reaches 1 per μm at 2.50 eV, and each has done so by 3.28 eV. But they don't all reach it at once until 3.70 eV.", "Up to 9 eV, the mean ε₂, smoothed by 0.1 eV, has 5 peaks, of which the lowest in energy and the most prominent are 9.3 at 2.7 eV, 2.4 at 4.0 eV, 1.9 at 5.3 eV and 2.6 at 6.7 eV.", "The mean index rises by 1.3445 from 656 to 486 nm, for an Abbe number of 0.9, which doesn't count, since the crystal absorbs at or near those wavelengths.", "Sunlight (AM1.5G) offers 6.6 mA/cm² above the band gap of 2.47 eV, of which a film 500 nm thick on a mirror, with no reflection at its front, absorbs 6.0. With only the radiative loss of a perfect absorber with that gap, a film's efficiency would be 11.9%.", "The remaining notes are on the crystal's structure and ground state.", "The crystal's relaxation moved far from the starting structure.", "In our tests on crystals of molecules, so narrow a gap in r²SCAN+rVV10 was typically 25 to 40% narrower than HSE06's, which may itself be too narrow."]}, "run_times": {"this_property": ["HSE06 single point with band energies (60 atoms, 18 k-points, bands at 6 k-points): 58 s on 32 vCPUs (Intel Xeon).", "r²SCAN+rVV10 single point with independent-particle optics (60 atoms, 32 k-points, 16-point k-mesh for the optics, 256 bands, k·p interpolation between the k-points): 81 s on 16 vCPUs (Intel Xeon).", "r²SCAN+rVV10 single point with independent-particle optics (60 atoms, 32 k-points, 1 k-point for the optics, 77 empty bands): 67 s on 16 vCPUs (Intel Xeon).", "Together these used 70 vCPU-minutes."]}}